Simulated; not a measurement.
{"formula": "TbMoO4Cl", "space_group": "C2/m", "property": "Seebeck coefficient against doping and temperature", "of": {"carriers": "electrons"}, "method": {"name": "Boltzmann equation at a constant relaxation time, on HSE06's bands without spin–orbit coupling, as our own script fitted them to its levels and r²SCAN's", "program": "Our DFT code and BoltzTraP2 26.3.1", "known_error": "In our only tests with gaps over 1 eV in r²SCAN, on three oxides and TiCoSb, whose gaps reach 2.2 eV, it fell short of all 14 measured coefficients, typically by a third. Those tests were with spin–orbit coupling."}, "notes": ["BoltzTraP2 interpolated the bands from 506 k-points that symmetry leaves distinct, and misses further points near the edges by about 1 meV.", "Each mass is that of one parabolic band with as many electrons and the same conductivity or Seebeck coefficient.", "The values without an axis are for grains of all orientations side by side. In so low a symmetry the axes are the conductivity's principal ones, which are found anew at each doping and temperature.", "While one sign of carrier conducts, the coefficient depends on how the relaxation time changes with energy, and not on its length. The second set of values has scattering in proportion to the density of states, which in doped crystals missed measurements by more, nearly always falling short, and sometimes had the wrong sign.", "The highest power factor is sought among the dopings of 10¹⁷ to 10²¹ per cm³ that give the coefficient the carriers' own sign, and leave the Fermi level within 0.5 eV of the gap.", "Doping only moves the Fermi level in the static crystal's bands, which is crude at 10²¹ per cm³. Phonon drag and polarons are left out, and whether the crystal can be so doped or so heated isn't calculated.", "The remaining notes are on the crystal's structure and ground state.", "Tb is calculated as trivalent, with its 4f electrons held in the core, so their moment and levels are left out. Its PAW file is pslibrary's, regenerated with an added f projector that was set by agreement with VASP.", "Tb's filled 4f level can really lie above the anions' bands, and narrow the gap greatly.", "The gap in r²SCAN is usually too narrow, unless a real 4f level lies inside it."], "caution": "Some of these results are doubtful; see the notes after them.", "values": {"net_doping_per_cm3": [1e+18, 1e+19, 1e+20, 1e+21], "seebeck_coefficient_microvolt_per_K": {"300 K": [-533, -336, -154, -39], "600 K": [-623, -425, -232, -76], "900 K": [-677, -478, -283, -111]}, "seebeck_coefficient_with_scattering_by_density_of_states_microvolt_per_K": {"300 K": [-481, -286, -113, -6], "600 K": [-568, -370, -180, -19], "900 K": [-617, -419, -224, -44]}, "seebeck_coefficient_by_axis_microvolt_per_K": {"best conducting": {"300 K": [-532, -335, -153, -42], "600 K": [-623, -425, -233, -84], "900 K": [-681, -483, -288, -121]}, "second": {"300 K": [-532, -336, -153, -30], "600 K": [-618, -420, -226, -58], "900 K": [-665, -467, -271, -93]}, "third": {"300 K": [-536, -340, -157, -45], "600 K": [-629, -431, -239, -83], "900 K": [-684, -486, -291, -117]}}, "conductivity_over_relaxation_time_1e18_per_ohm_m_s": {"300 K": [0.02, 0.2, 2.0, 16], "600 K": [0.019, 0.19, 1.8, 14], "900 K": [0.016, 0.16, 1.5, 12]}, "conductivity_over_relaxation_time_by_axis_1e18_per_ohm_m_s": {"best conducting": {"300 K": [0.025, 0.25, 2.4, 19], "600 K": [0.023, 0.23, 2.2, 17], "900 K": [0.019, 0.19, 1.9, 15]}, "second": {"300 K": [0.021, 0.21, 2.0, 15], "600 K": [0.019, 0.19, 1.8, 13], "900 K": [0.015, 0.15, 1.5, 10]}, "third": {"300 K": [0.015, 0.15, 1.5, 13], "600 K": [0.014, 0.14, 1.4, 12], "900 K": [0.013, 0.12, 1.2, 9.9]}}, "fermi_level_above_the_conduction_band_bottom_eV": {"300 K": [-0.1, -0.03, 0.04, 0.24], "600 K": [-0.25, -0.13, 0.0, 0.21], "900 K": [-0.43, -0.25, -0.06, 0.18]}, "conductivity_mass_in_electron_masses": {"300 K": [1.4, 1.4, 1.4, 1.8], "600 K": [1.5, 1.5, 1.6, 2.0], "900 K": [1.8, 1.8, 1.8, 2.4]}, "seebeck_mass_in_electron_masses": {"300 K": [1.4, 1.4, 1.4, 1.3], "600 K": [1.4, 1.4, 1.4, 1.3], "900 K": [1.4, 1.4, 1.4, 1.4]}, "highest_power_factor_over_relaxation_time_1e10_W_per_m_K2_s": {"300 K": 4.7, "600 K": 12, "900 K": 17}, "doping_at_that_power_factor_per_cm3": {"300 K": 1e+20, "600 K": 3e+20, "900 K": 4e+20}, "seebeck_coefficient_at_that_power_factor_microvolt_per_K": {"300 K": -138, "600 K": -151, "900 K": -169}, "gap_of_these_bands_eV": 3.83}, "structure": {"cell": {"a": 10.259, "b": 7.26, "c": 6.842, "beta": 107.14}, "sites": [["Tb", "4i", 0.2229, 0, 0.1109], ["Mo", "4i", 0.3626, 0, 0.7317], ["O", "4i", 0.2951, 0, 0.4667], ["O", "4i", 0.4592, 0, 0.2017], ["O", "8j", 0.199, 0.3114, 0.1525], ["Cl", "4i", 0.0095, 0, 0.7632]], "relaxed_in": "r²SCAN", "starting_structure": "a calculated one from the Materials Project"}, "ground_state": {"method": "r²SCAN", "program": "our DFT code", "energy_above_hull_meV_per_atom": 0, "magnetic_order_without_4f_moments": "none"}, "notes_on_the_results": {"notes": ["The bands are r²SCAN's, corrected by a fit to HSE06's own levels at 58 k-points. Near the edges the fit misses a point that is left out of it by about 1 meV, on average.", "The bands have a gap of 3.83 eV, against a gap of 2.98 eV in r²SCAN. The 4f electrons of Tb are held in the core. That leaves out their moments, which would scatter the carriers, and their levels, which may lie in the gap and trap them.", "Within 0.3 eV of their bottom, the conduction bands have minima at the zone-boundary point k = (0, 0, 0.5) (one valley). Here k is in the reciprocal axes of the conventional cell. Valleys with a barrier of under 15 meV between them count as one.", "These bands leave out spin–orbit coupling, which our DFT code can't give with the PAW files that we made to hold 4f in the core. It would change the coefficient wherever it splits or moves a band's edge. In VASP's r²SCAN, the bands have a gap of 2.98 eV with it, and a gap of 2.99 eV without."]}, "run_times": {"this_property": ["Our DFT code, r²SCAN single point with band energies, 4 runs (14 atoms, 48 k-points): from 7 s (bands at 55 k-points) to 16 s (bands at 129 k-points) on 16 vCPUs (Intel Xeon), summing to 49 s.", "Our DFT code, r²SCAN single point with band energies, 3 runs (14 atoms, 48 k-points): from 16 s (bands at 16 k-points) to 18 s (bands at 10 k-points) on 4 vCPUs (Intel Xeon), summing to 51 s.", "Gaussian-process model of a hybrid's correction to the bands, 3 runs: 2 to 3 s each on 4 vCPUs (AMD EPYC), summing to 8 s.", "Our DFT code, HSE06 single point with band energies, 2 runs (14 atoms, 3×3×3 k-mesh, light settings): 1.9 min (bands at 20 k-points) and 3.9 min (bands at 28 k-points) on 16 vCPUs.", "BoltzTraP2, band interpolation and Boltzmann transport (14 atoms, 9 bands, 506 irreducible k-points): 7 s on 4 vCPUs (AMD EPYC).", "BoltzTraP2, band interpolation and search for valleys (14 atoms, 9 bands, 506 irreducible k-points): 4 s on 4 vCPUs (AMD EPYC).", "Together these used 1.9 vCPU-hours."]}}